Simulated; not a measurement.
{"material": "P4/nmm ZrSiS(001) on P4₂/mnm IrO₂(110)", "family": "joints between two conductors", "design": {"substrate": "IrO2", "film": "ZrSiS", "fit": 1}, "method": "One abrupt interface between two stoichiometric slabs in vacuum, at 0 K, with the film strained to the substrate. Indices are on the axes of each space group's standard setting. Each crystal was relaxed beforehand in r²SCAN+rVV10 in VASP. The learned potential PET-MAD ranked its faces and endings, and with D3 chose the arrangement, and but for magnetic metals and some other magnets set the film's thinning and inner displacements and each slab's far face, which DFT holds as they are. r²SCAN+rVV10 in our DFT code (PAW, 480 eV, dipole correction) relaxed up to 6 Å on each side of the interface, and the same atoms of each slab alone, for up to three pairs of endings. The values are those of the pair with the highest work of separation less the cost of its two cuts, which is the potential's less what the bare slabs gain in DFT.", "check_against_measurements": {"summary": "The works were compared with published values for 30 pairs. The 6 pairs of solid elements, whose values rest on estimated surface energies, were 0.27 J/m² off (root mean square), but the 24 of a metal on a carbide, nitride or boride, mostly measured as liquid drops and then raised by 28% (the median by which the solid metals' calculated surface energies exceed their liquids' measured surface tensions), were 1.3 J/m² too high on average, and their differences hardly beat predicting none (1.15 against 1.26 J/m²). The work functions of 41 faces, nearly all of elements, were 0.31 eV off, and 0.11 eV too low on average. Works between other compounds, and the distance, are unchecked. About a fifth of the library was added after this comparison: most of its magnets, ordered alloys and semimetals, every crystal of over 24 atoms, and those with Pr, Nd or a noble gas.", "properties": {"work of separation": {"bar": "missed, with an error in a change of 1.18 J/m², against a bar of 0.45 and 1.44 for predicting no change", "least_change_taken_as_resolved": "1.45 J/m²"}, "contact potential": {"bar": "missed, with an error in a change of 0.41 eV, against a bar of 0.30 and 0.82 for predicting no change", "least_change_taken_as_resolved": "0.45 eV"}}}, "warnings": ["Nothing tests how far the two crystals would react in time, or whether this interface could be grown. Other faces, endings or oxygen contents can give very different values."], "caution": "Some of these results are doubtful; see the notes after them.", "substrate": {"formula": "IrO2", "space_group": "P4_2/mnm", "lattice_lengths_A": [4.47, 4.47, 3.159], "face": "(110)", "cells_in_the_ending": 1, "outer_planes_before_relaxing": "O, Ir₂O₂ at 1.2 Å, O at 2.4 Å", "on_the_relaxed_bare_face": "each element's outermost atom lies at a depth of 0.0 Å for O and 1.2 Å for Ir", "bare_work_function_eV": 6.05}, "film": {"formula": "ZrSiS", "space_group": "P4/nmm", "lattice_lengths_A": [3.544, 3.544, 8.116], "face": "(001)", "cells_in_the_ending": 1, "outer_planes_before_relaxing": "S, Zr at 0.9 Å", "on_the_relaxed_bare_face": "each element's outermost atom lies at a depth of 0.0 Å for S, 1.0 Å for Zr and 3.1 Å for Si", "note": "The lattice lengths are the unstrained crystal's, and the bare levels the strained film's.", "bare_work_function_eV": 4.8}, "fit": "8 cells of ZrSiS(001) on 5 of IrO₂(110), with [100] along [1-11], in 99.8 Å² and 216 atoms; the film is strained by −0.3% and −0.3% in the plane and +0.5% along its normal", "values": {"work_of_separation_J_per_m2": 0.9, "shortest_distance_across_A": 1.66, "contact_potential_eV": -1.25}, "standard_errors": {}, "definitions": {"work_of_separation_J_per_m2": "The energy to part the interface into two relaxed slabs, with the film still strained.", "shortest_distance_across_A": "The shortest distance between an atom of the substrate and one of the film.", "contact_potential_eV": "The film's work function less the substrate's, on the bare faces that join."}, "search": ["the learned potential PET-MAD, with D3's dispersion, relaxed 32 placings, and has a work of separation of 0.78 J/m² for this one", "IrO₂ ends, before relaxing and in one cell of its face, in O, Ir₂O₂ at 1.2 Å, O at 2.4 Å", "ZrSiS ends, before relaxing and in one cell of its face, in S, Zr at 0.9 Å"], "other_endings": [], "bonding": "shortest distance across 1.66 Å (S–O, the film's atom first); contacts within 1.17 times their covalent radii and 0.7 Å of both atoms' shortest: S–O 1.0 per nm² at 1.66 Å, Zr–O 4.0 per nm² at 2.26–2.33 Å, S–Ir 3.0 per nm² at 2.37–2.67 Å", "structure": {"cell_A": [[3.159, 6.322, 0.0], [-12.635, 6.322, 0.0], [0.0, 0.0, 40.96]], "symbols": "O Ir Ir O O O O Ir Ir O O O O Ir Ir O O O O Ir Ir O O O O Ir Ir O O O O Ir Ir O O O O Ir Ir O O O O Ir Ir O O O O Ir Ir O O O O Ir Ir O O O O Ir Ir O O O O Ir Ir O O O O Ir Ir O O O O Ir Ir O O O O Ir Ir O O O O Ir Ir O O O O Ir Ir O O O O Ir Ir O O O O Ir Ir O O O O Ir Ir O O O S Zr Si Si Zr S S Zr Si Si Zr S S Zr Si Si Zr S S Zr Si Si Zr S S Zr Si Si Zr S S Zr Si Si Zr S S Zr Si Si Zr S S Zr Si Si Zr S S Zr Si Si Zr S S Zr Si Si Zr S S Zr Si Si Zr S S Zr Si Si Zr S S Zr Si Si Zr S S Zr Si Si Zr S S Zr Si Si Zr S S Zr Si Si Zr S", "substrate_atoms": 120, "positions_from_the_learned_potential_A": [[-9.48, 6.34, 6.65], [-9.48, 9.5, 7.89], [-7.9, 6.34, 7.8], [-7.9, 8.3, 7.76], [-7.9, 10.7, 7.76], [-9.48, 6.33, 9.05], [-9.48, 9.46, 9.8], [-9.48, 6.32, 11.0], [-7.9, 9.48, 11.0], [-7.9, 11.43, 10.99], [-7.9, 7.53, 11.0], [-9.48, 9.48, 12.22], [-9.48, 6.32, 12.96], [-9.48, 9.48, 14.14], [-7.88, 6.32, 14.19], [-7.88, 8.27, 14.17], [-7.89, 10.69, 14.15], [-9.45, 6.32, 15.37], [-9.48, 9.47, 16.05], [-9.5, 6.33, 17.3], [-7.88, 9.53, 17.24], [-7.89, 11.44, 17.17], [-7.93, 7.58, 17.37], [-9.48, 9.47, 18.47], [-6.32, 6.34, 6.65], [-6.32, 9.5, 7.89], [-4.74, 6.34, 7.8], [-4.74, 8.3, 7.76], [-7.9, 4.38, 7.76], [-6.32, 6.33, 9.05], [-6.32, 9.46, 9.8], [-6.32, 6.32, 11.0], [-4.74, 9.48, 11.0], [-7.9, 5.11, 10.99], [-4.74, 7.53, 11.0], [-6.32, 9.48, 12.22], [-6.32, 6.32, 12.96], [-6.31, 9.49, 14.16], [-4.73, 6.32, 14.21], [-4.73, 8.27, 14.19], [-7.88, 4.37, 14.18], [-6.31, 6.25, 15.45], [-6.3, 9.54, 16.09], [-6.32, 6.42, 17.43], [-4.75, 9.54, 17.36], [-7.88, 5.17, 17.4], [-4.73, 7.58, 17.37], [-6.44, 9.8, 18.57], [-3.16, 6.34, 6.65], [-6.32, 3.18, 7.89], [-1.58, 6.34, 7.8], [-1.58, 8.3, 7.76], [-4.74, 4.38, 7.76], [-3.16, 6.33, 9.05], [-3.16, 9.46, 9.8], [-3.16, 6.32, 11.0], [-4.74, 3.16, 11.0], [-4.74, 5.11, 10.99], [-1.58, 7.53, 11.0], [-3.16, 9.48, 12.22], [-3.16, 6.32, 12.96], [-3.15, 9.48, 14.2], [-1.59, 6.32, 14.21], [-1.58, 8.27, 14.2], [-4.74, 4.37, 14.2], [-3.16, 6.32, 15.45], [-3.14, 9.45, 16.18], [-3.16, 6.31, 17.45], [-4.74, 3.15, 17.45], [-4.78, 5.13, 17.52], [-1.54, 7.49, 17.52], [-3.3, 9.32, 18.64], [-0.0, 0.02, 6.65], [-0.0, 3.18, 7.89], [-11.06, 6.34, 7.8], [-11.06, 8.3, 7.76], [1.58, 4.38, 7.76], [-0.0, 0.01, 9.05], [-0.0, 3.14, 9.8], [-9.48, 12.64, 11.0], [-11.06, 9.48, 11.0], [1.58, 5.11, 10.99], [-11.06, 7.53, 11.0], [0.0, 3.16, 12.22], [0.0, 0.0, 12.96], [-0.01, 3.15, 14.16], [-11.06, 6.32, 14.17], [-11.06, 8.27, 14.15], [1.57, 4.37, 14.16], [3.13, 6.32, 15.37], [-0.02, 3.09, 16.09], [-9.46, 12.61, 17.3], [-11.07, 9.42, 17.24], [1.61, 5.04, 17.37], [-11.06, 7.5, 17.17], [0.13, 2.82, 18.57], [-0.0, 6.34, 6.65], [-3.16, 3.18, 7.89], [1.58, 6.34, 7.8], [-1.58, 1.98, 7.76], [-1.58, 4.38, 7.76], [-0.0, 6.33, 9.05], [-3.16, 3.14, 9.8], [0.0, 6.32, 11.0], [-1.58, 3.16, 11.0], [-1.58, 5.11, 10.99], [-1.58, 1.21, 11.0], [-3.16, 3.16, 12.22], [0.0, 6.32, 12.96], [-3.17, 3.16, 14.2], [1.56, 6.32, 14.19], [-1.59, 1.95, 14.18], [-1.59, 4.37, 14.19], [-0.01, 6.39, 15.45], [-3.17, 3.18, 16.18], [0.01, 6.2, 17.43], [-1.56, 3.08, 17.36], [-1.58, 5.04, 17.37], [-1.59, 1.13, 17.4], [-3.02, 3.3, 18.64], [2.37, 5.52, 34.31], [-9.47, 9.47, 33.35], [1.58, 3.93, 31.18], [-8.68, 11.05, 31.18], [2.37, 5.51, 29.02], [-9.47, 9.47, 28.13], [2.37, 5.51, 26.13], [-9.47, 9.47, 25.24], [1.58, 3.93, 23.03], [-8.66, 11.03, 23.04], [2.37, 5.56, 20.95], [-9.47, 9.47, 20.14], [-7.11, 10.26, 34.31], [-6.31, 7.89, 33.35], [-7.9, 8.68, 31.18], [-5.52, 9.47, 31.18], [-7.1, 10.26, 29.02], [-6.31, 7.89, 28.13], [-7.1, 10.26, 26.13], [-6.31, 7.89, 25.24], [-7.89, 8.68, 23.04], [-5.53, 9.45, 23.03], [-6.98, 10.17, 20.73], [-6.32, 7.51, 19.85], [-3.95, 8.68, 34.31], [-3.16, 6.31, 33.35], [-4.74, 7.1, 31.18], [-2.36, 7.89, 31.18], [-3.94, 8.68, 29.02], [-3.16, 6.31, 28.13], [-3.94, 8.68, 26.13], [-3.15, 6.3, 25.24], [-4.74, 7.09, 23.08], [-2.41, 7.88, 23.11], [-3.92, 8.69, 20.79], [-3.16, 6.3, 19.83], [-0.79, 7.1, 34.31], [0.0, 4.73, 33.35], [-1.58, 5.52, 31.18], [0.79, 6.31, 31.18], [-0.79, 7.1, 29.02], [0.0, 4.73, 28.13], [-0.79, 7.09, 26.13], [0.0, 4.72, 25.24], [-1.58, 5.52, 23.08], [0.8, 6.31, 23.11], [-0.81, 7.15, 21.01], [0.01, 5.11, 19.85], [0.79, 2.36, 34.31], [-11.05, 6.31, 33.35], [0.0, 0.77, 31.18], [-10.26, 7.89, 31.18], [0.79, 2.35, 29.02], [-11.05, 6.31, 28.13], [0.79, 2.35, 26.13], [-11.05, 6.3, 25.24], [0.02, 0.79, 23.06], [-10.28, 7.9, 23.04], [0.67, 2.44, 20.73], [-11.05, 6.3, 19.86], [-8.68, 7.1, 34.31], [-7.89, 4.73, 33.35], [-9.48, 5.52, 31.18], [-7.1, 6.31, 31.18], [-8.68, 7.1, 29.02], [-7.89, 4.73, 28.13], [-8.68, 7.09, 26.13], [-7.89, 4.72, 25.24], [-9.49, 5.5, 23.06], [-7.11, 6.3, 23.11], [-8.68, 7.05, 20.95], [-7.84, 4.8, 20.22], [-5.53, 5.52, 34.31], [-4.74, 3.15, 33.35], [-6.32, 3.93, 31.18], [-3.94, 4.73, 31.18], [-5.52, 5.51, 29.02], [-4.74, 3.14, 28.13], [-5.52, 5.51, 26.13], [-4.73, 3.14, 25.24], [-6.33, 3.92, 23.12], [-3.91, 4.73, 23.11], [-5.5, 5.46, 21.01], [-4.73, 3.14, 20.47], [-2.37, 3.94, 34.31], [-1.58, 1.57, 33.35], [-3.16, 2.35, 31.18], [-0.79, 3.15, 31.18], [-2.37, 3.93, 29.02], [-1.58, 1.56, 28.13], [-2.37, 3.93, 26.13], [-1.58, 1.56, 25.24], [-3.14, 2.37, 23.12], [-0.78, 3.17, 23.03], [-2.39, 3.92, 20.78], [-1.63, 1.49, 20.22]], "relaxed_positions_A": [[-9.48, 6.34, 6.65], [-9.48, 9.5, 7.89], [-7.9, 6.34, 7.8], [-7.9, 8.3, 7.76], [-7.9, 10.7, 7.76], [-9.48, 6.33, 9.05], [-9.48, 9.46, 9.8], [-9.48, 6.32, 11.0], [-7.9, 9.48, 11.0], [-7.9, 11.43, 10.99], [-7.9, 7.53, 11.0], [-9.48, 9.48, 12.22], [-9.48, 6.32, 12.96], [-9.48, 9.48, 14.14], [-7.88, 6.31, 14.18], [-7.89, 8.27, 14.17], [-7.89, 10.69, 14.15], [-9.46, 6.31, 15.36], [-9.48, 9.48, 16.05], [-9.49, 6.34, 17.3], [-7.88, 9.53, 17.24], [-7.9, 11.45, 17.2], [-7.91, 7.59, 17.36], [-9.48, 9.48, 18.45], [-6.32, 6.34, 6.65], [-6.32, 9.5, 7.89], [-4.74, 6.34, 7.8], [-4.74, 8.3, 7.76], [-7.9, 4.38, 7.76], [-6.32, 6.33, 9.05], [-6.32, 9.46, 9.8], [-6.32, 6.32, 11.0], [-4.74, 9.48, 11.0], [-7.9, 5.11, 10.99], [-4.74, 7.53, 11.0], [-6.32, 9.48, 12.22], [-6.32, 6.32, 12.96], [-6.31, 9.48, 14.16], [-4.73, 6.32, 14.2], [-4.74, 8.27, 14.19], [-7.89, 4.36, 14.17], [-6.31, 6.25, 15.43], [-6.3, 9.54, 16.09], [-6.32, 6.42, 17.41], [-4.75, 9.54, 17.34], [-7.89, 5.17, 17.38], [-4.73, 7.58, 17.34], [-6.43, 9.79, 18.56], [-3.16, 6.34, 6.65], [-6.32, 3.18, 7.89], [-1.58, 6.34, 7.8], [-1.58, 8.3, 7.76], [-4.74, 4.38, 7.76], [-3.16, 6.33, 9.05], [-3.16, 9.46, 9.8], [-3.16, 6.32, 11.0], [-4.74, 3.16, 11.0], [-4.74, 5.11, 10.99], [-1.58, 7.53, 11.0], [-3.16, 9.48, 12.22], [-3.16, 6.32, 12.96], [-3.15, 9.48, 14.2], [-1.59, 6.32, 14.2], [-1.58, 8.27, 14.2], [-4.74, 4.37, 14.19], [-3.16, 6.32, 15.42], [-3.14, 9.45, 16.17], [-3.16, 6.32, 17.44], [-4.74, 3.15, 17.42], [-4.78, 5.13, 17.47], [-1.54, 7.5, 17.47], [-3.28, 9.34, 18.61], [-0.0, 0.02, 6.65], [-0.0, 3.18, 7.89], [-11.06, 6.34, 7.8], [-11.06, 8.3, 7.76], [1.58, 4.38, 7.76], [-0.0, 0.01, 9.05], [-0.0, 3.14, 9.8], [-9.48, 12.64, 11.0], [-11.06, 9.48, 11.0], [1.58, 5.11, 10.99], [-11.06, 7.53, 11.0], [0.0, 3.16, 12.22], [0.0, 0.0, 12.96], [-0.0, 3.16, 14.16], [-11.06, 6.32, 14.17], [-11.06, 8.28, 14.15], [1.58, 4.37, 14.17], [3.14, 6.32, 15.36], [-0.01, 3.1, 16.09], [-9.47, 12.62, 17.3], [-11.07, 9.42, 17.24], [1.6, 5.04, 17.36], [-11.06, 7.5, 17.2], [0.12, 2.83, 18.56], [-0.0, 6.34, 6.65], [-3.16, 3.18, 7.89], [1.58, 6.34, 7.8], [-1.58, 1.98, 7.76], [-1.58, 4.38, 7.76], [-0.0, 6.33, 9.05], [-3.16, 3.14, 9.8], [0.0, 6.32, 11.0], [-1.58, 3.16, 11.0], [-1.58, 5.11, 10.99], [-1.58, 1.21, 11.0], [-3.16, 3.16, 12.22], [0.0, 6.32, 12.96], [-3.16, 3.16, 14.2], [1.57, 6.33, 14.18], [-1.59, 1.96, 14.17], [-1.58, 4.37, 14.19], [-0.01, 6.38, 15.43], [-3.17, 3.19, 16.17], [0.0, 6.21, 17.41], [-1.57, 3.09, 17.34], [-1.59, 5.05, 17.34], [-1.59, 1.14, 17.38], [-3.04, 3.29, 18.61], [2.37, 5.52, 34.34], [-9.48, 9.47, 33.37], [1.58, 3.94, 31.21], [-8.68, 11.05, 31.21], [2.37, 5.52, 29.05], [-9.47, 9.47, 28.16], [2.37, 5.52, 26.16], [-9.47, 9.47, 25.27], [1.57, 3.94, 23.04], [-8.68, 11.05, 23.05], [2.39, 5.58, 20.93], [-9.47, 9.47, 20.11], [-7.11, 10.26, 34.34], [-6.32, 7.89, 33.37], [-7.9, 8.68, 31.21], [-5.53, 9.47, 31.21], [-7.11, 10.26, 29.05], [-6.32, 7.89, 28.16], [-7.11, 10.26, 26.16], [-6.32, 7.89, 25.27], [-7.88, 8.68, 23.04], [-5.53, 9.44, 23.02], [-6.99, 10.18, 20.71], [-6.31, 7.52, 19.84], [-3.95, 8.68, 34.34], [-3.16, 6.31, 33.37], [-4.74, 7.1, 31.21], [-2.37, 7.89, 31.21], [-3.95, 8.68, 29.05], [-3.16, 6.31, 28.16], [-3.95, 8.68, 26.16], [-3.16, 6.31, 25.27], [-4.74, 7.09, 23.07], [-2.4, 7.88, 23.11], [-3.91, 8.7, 20.76], [-3.16, 6.31, 19.81], [-0.79, 7.1, 34.34], [0.0, 4.73, 33.37], [-1.58, 5.52, 31.21], [0.79, 6.31, 31.21], [-0.79, 7.1, 29.05], [0.0, 4.73, 28.16], [-0.79, 7.1, 26.16], [0.0, 4.73, 25.27], [-1.58, 5.53, 23.07], [0.79, 6.31, 23.11], [-0.8, 7.16, 20.98], [-0.0, 5.1, 19.84], [0.79, 2.36, 34.34], [-11.05, 6.31, 33.37], [-0.0, 0.78, 31.21], [-10.26, 7.89, 31.21], [0.79, 2.36, 29.05], [-11.05, 6.31, 28.16], [0.79, 2.36, 26.16], [-11.05, 6.31, 25.27], [0.03, 0.79, 23.06], [-10.27, 7.9, 23.05], [0.68, 2.44, 20.71], [-11.05, 6.31, 19.87], [-8.69, 7.1, 34.34], [-7.9, 4.73, 33.37], [-9.48, 5.52, 31.21], [-7.1, 6.31, 31.21], [-8.68, 7.1, 29.05], [-7.9, 4.73, 28.16], [-8.68, 7.1, 26.16], [-7.89, 4.73, 25.27], [-9.5, 5.51, 23.06], [-7.1, 6.31, 23.11], [-8.7, 7.04, 20.93], [-7.84, 4.79, 20.21], [-5.53, 5.52, 34.34], [-4.74, 3.15, 33.37], [-6.32, 3.94, 31.21], [-3.95, 4.73, 31.21], [-5.53, 5.52, 29.05], [-4.74, 3.15, 28.16], [-5.53, 5.52, 26.16], [-4.74, 3.15, 25.27], [-6.33, 3.92, 23.11], [-3.92, 4.74, 23.11], [-5.52, 5.46, 20.98], [-4.74, 3.15, 20.44], [-2.37, 3.94, 34.34], [-1.58, 1.57, 33.37], [-3.16, 2.36, 31.21], [-0.79, 3.15, 31.21], [-2.37, 3.94, 29.05], [-1.58, 1.57, 28.16], [-2.37, 3.94, 26.16], [-1.58, 1.57, 25.27], [-3.14, 2.38, 23.11], [-0.78, 3.18, 23.02], [-2.4, 3.92, 20.76], [-1.63, 1.51, 20.21]], "largest_force_eV_per_A": 0.019}, "notes_on_the_results": {"warnings": ["ZrSiS has few states at its Fermi level, which its faces, strain or doping can therefore move, and it's calculated without spin–orbit coupling."]}, "run_times": ["structure search with the learned potential PET-MAD and D3 (216 atoms): 533 s on 16 vCPUs (AMD EPYC).", "r²SCAN+rVV10 relaxation of a slab in our DFT code, 3 runs (96 to 216 atoms): 63 to 709 s each on 16 vCPUs (Intel Xeon).", "r²SCAN+rVV10 single point of a slab in our DFT code (216 atoms): 677 s on 60 vCPUs (Intel Xeon).", "r²SCAN+rVV10 single point of a slab in our DFT code, 2 runs (96 to 120 atoms): 161 to 232 s each on 16 vCPUs (Intel Xeon)."]}